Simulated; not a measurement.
{"formula": "CsSr2Cl5", "space_group": "Immm", "property": "lattice thermal conductivity", "of": {"temperature_K": 300}, "method": {"name": "the phonons' Boltzmann equation with three-phonon, four-phonon and isotope scattering, and wave-like tunnelling between branches, on forces from r²SCAN+rVV10", "program": "The DFT code, phono3py 4.13 and FourPhonon 1.3, with our own scripts for the force constants", "known_error": "In our test of r²SCAN near 300 K on 44 crystals that are bonded in three dimensions, it lay typically 13% above single crystals' measured values and 50% above polycrystals', and one in ten was off by a factor of 2."}, "notes": ["The crystal is taken as perfectly ordered, and any mixing of its elements on one kind of site, as in a solid solution, would usually lower the conductivity, and greatly if their masses differ widely.", "The conductivity is a mean over directions, for the perfect lattice as it is at 0 K, whether or not that survives to this temperature.", "The force constants were fitted to the forces in 140 randomly displaced supercells, with Born charges found by perturbation theory with r²SCAN.", "The strongest bonds set the cubic forces' share, which says little of a loosely held atom.", "The carriers' medians are weighted by the heat that each mode carries, and that of the free path needn't be the product of the other two. These medians follow whichever modes still carry the heat, so more scattering can raise them.", "Branches are counted from the lowest at each wavevector.", "The phonons' mesh has 1,350 wavevectors, and a listed mode's share of the heat is that of all its equivalent wavevectors together. The modes nearest Γ also stand for the longer waves that the mesh misses, so their shares, and those of the lowest frequencies, depend on the mesh. The four-phonon rates are sampled at random, so the lifetime and share of a mode that is scattered mostly that way can be far off.", "Tunnelling between branches is in the conductivity, and is left out of the shares of the heat and of the medians.", "Wavevectors q are in the reciprocal axes of the conventional cell.", "The remaining notes are on the crystal's structure and ground state.", "The gap of a halide in r²SCAN+rVV10 is typically 25 to 35% too narrow, by our tests."], "values": {"conductivity_W_per_m_K": 1.0, "conductivity_by_axis_W_per_m_K": {"a": 1.0, "b": 1.2, "c": 0.88}, "isotopically_pure_conductivity_W_per_m_K": 1.0, "conductivity_in_100_nm_grains_W_per_m_K": 0.9, "conductivity_by_axis_within_one_100_nm_grain_W_per_m_K": {"a": 0.9, "b": 1.0, "c": 0.75}, "frequency_below_which_heat_is_carried_in_100_nm_grains_cm-1": {"50%": 57, "90%": 154}, "percent_of_heat_by_the_lowest_three_branches_in_100_nm_grains": 45, "lattice_thermal_diffusivity_mm2_per_s": 0.79, "isochoric_heat_capacity_MJ_per_m3_K": 1.3, "heat_carriers": {"median_free_path_nm": 5.3, "median_speed_km_per_s": 1.7, "median_lifetime_ps": 3.5, "percent_of_heat_capacity_that_carries_half_the_heat": 3.1}, "frequency_below_which_heat_is_carried_cm-1": {"50%": 43, "90%": 149}, "percent_of_heat_by_frequency_cm-1": {"0 to 20": 18, "20 to 40": 29, "40 to 60": 11, "60 to 80": 13, "80 to 100": 8, "100 to 120": 4, "120 to 140": 5, "140 to 160": 5, "160 to 180": 3, "over 180": 5}, "percent_of_heat_by_branch": {"1": 16, "2": 21, "3": 15, "4": 5, "5": 3, "6": 8, "7 to 24": 33}, "modes_that_carry_the_most_heat": [{"branch": 2, "at": "q = (1/15, 0, 1/5)", "equivalent_wavevectors": 4, "frequency_cm-1": 14, "speed_km_per_s": 2.0, "lifetime_ps": 50, "percent_of_heat": 1.9}, {"branch": 3, "at": "q = (1/15, 1/9, 1/5)", "equivalent_wavevectors": 8, "frequency_cm-1": 29, "speed_km_per_s": 3.3, "lifetime_ps": 10, "percent_of_heat": 1.8}, {"branch": 3, "at": "q = (0, 0, 1/5)", "equivalent_wavevectors": 2, "frequency_cm-1": 17, "speed_km_per_s": 3.8, "lifetime_ps": 26, "percent_of_heat": 1.7}, {"branch": 1, "at": "q = (1/15, 1/9, 1/5)", "equivalent_wavevectors": 8, "frequency_cm-1": 17, "speed_km_per_s": 2.0, "lifetime_ps": 24, "percent_of_heat": 1.5}, {"branch": 3, "at": "q = (1/15, 0, 0)", "equivalent_wavevectors": 2, "frequency_cm-1": 17, "speed_km_per_s": 3.3, "lifetime_ps": 25, "percent_of_heat": 1.5}, {"branch": 3, "at": "q = (0, 1/9, 1/5)", "equivalent_wavevectors": 4, "frequency_cm-1": 26, "speed_km_per_s": 3.7, "lifetime_ps": 12, "percent_of_heat": 1.5}, {"branch": 3, "at": "q = (1/15, 0, 1/5)", "equivalent_wavevectors": 4, "frequency_cm-1": 23, "speed_km_per_s": 3.3, "lifetime_ps": 14, "percent_of_heat": 1.4}, {"branch": 3, "at": "q = (0, 1/9, 0)", "equivalent_wavevectors": 2, "frequency_cm-1": 21, "speed_km_per_s": 4.0, "lifetime_ps": 13, "percent_of_heat": 1.2}], "heat_capacity_weighted_anharmonic_linewidth_percent_of_frequency": 3.9, "cubic_forces_at_classical_thermal_displacements_percent_of_harmonic": 25, "four_phonon_percent_of_heat_carrying_phonons_scattering": 19, "tunnelling_percent_of_conductivity": 15}, "structure": {"cell": {"a": 4.407, "b": 7.285, "c": 15.278}, "sites": [["Cs", "2a", 0, 0, 0], ["Sr", "4j", 0.5, 0, 0.3152], ["Cl", "2d", 0.5, 0, 0.5], ["Cl", "8l", 0, 0.2617, 0.3431]], "relaxed_in": "r²SCAN+rVV10", "starting_structure": "a calculated one from the Alexandria database"}, "ground_state": {"method": "r²SCAN+rVV10", "program": "dft", "energy_above_hull_meV_per_atom": 28, "magnetic_order": "none"}, "notes_on_the_results": {"notes": ["The conductivity would be 24% higher without four-phonon scattering, and 1% lower in the relaxation-time approximation.", "Our own correction for the longest sound waves, which phono3py's mesh samples poorly, gives 7% of the conductivity.", "The grains' walls are taken to scatter every phonon. The conductivity in grains includes 0.15 W/(m K) of tunnelling, which was calculated again with the walls' scattering added to the modes' widths. The values by axis within one grain include tunnelling.", "Tunnelling isn't calculated again for the mean values without four-phonon scattering and with one isotope of each element, but is held at 0.15 W/(m K).", "By the fitted force constants, the lowest optical mode at Γ is 40 cm⁻¹, moving the atoms mostly along a, with 72% of its kinetic energy on Cs, 16% on Sr and 12% on Cl; and the lowest mode of the waves that double the cell, at the zone-boundary point q = (0, 0, 1), is 33 cm⁻¹, moving the atoms mostly along a, with 97% of its kinetic energy on Cs. Under 40 cm⁻¹ the fit can be off by tens of cm⁻¹, and can hide a weak instability. A mode can be low because its atoms are heavy, so these shares needn't show which atom is held most loosely.", "A separate calculation of its harmonic spectrum, by frozen waves, found no imaginary mode at its own wavevectors.", "The remaining notes are on the crystal's structure and ground state.", "The crystal lies 28 meV per atom above another structure of this formula, one built by analogy with a form of TlSr₂Cl₅, in space group P2_1/c."]}, "run_times": {"this_property": ["Drawing of randomly displaced supercells: 1 s on 4 vCPUs (AMD EPYC).", "r²SCAN+rVV10 single point, 76 runs: from 6 s (32 atoms, 2×2×2 k-mesh) to 25 s (40 atoms, 6 k-points) on 16 vCPUs, summing to 11 min.", "r²SCAN+rVV10 single point, 68 runs: from 11 s (24 atoms, 4 k-points) to 36 s (40 atoms, 3 k-points) on 4 vCPUs (Intel Xeon), summing to 21 min.", "r²SCAN DFPT permittivity and Born charges with their ground state (8 atoms, 48 k-points, further k-points of its own for the field's response): 11 s on 16 vCPUs (AMD EPYC).", "phono3py and FourPhonon, phonon Boltzmann transport with three-phonon scattering and randomly sampled four-phonon processes, after a fit of force constants to given forces (8 atoms, 1,350 three-phonon q-points): 5.8 min on 16 vCPUs (AMD EPYC).", "Together these used 6.1 vCPU-hours."]}}